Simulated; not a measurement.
{"title": "Selective deposition: MoCl₅ [molybdenum pentachloride] on a layer of the inhibitor BuCCH [1-hexyne] on bare W(110)", "layer": {"each_molecule_binds_by": "BuCCH → C₆H₉* + ½ H₂", "molecules_in_the_full_cell": 8, "molecules_per_nm2": 5.4, "note": "The layer is taken as given here, whether or not it would form and last at a process's temperature."}, "notation": "A star marks what is bound to the surface, and an inhibitor's group is written as its formula in square brackets.", "series": [{"series": "Selective deposition: MoCl₅ [molybdenum pentachloride] on a layer of BuCCH [1-hexyne] on each surface", "what_changes": "the surface"}, {"series": "Selective deposition: each precursor on a layer of BuCCH [1-hexyne] on bare W(110)", "what_changes": "the precursor"}, {"series": "Selective deposition: MoCl₅ [molybdenum pentachloride] on a layer of each inhibitor on bare W(110)", "what_changes": "the inhibitor"}], "method": {"slab": "The slab was cut from the bulk crystal, with 4 atomic layers. The lowest 2 are held at the bulk's places. Its pattern was then repeated in a wider cell. Learned potentials proposed the layer's packing. For this record DFT relaxed all but the 42 held atoms of the slab's 204 (W₈₄C₄₈H₇₂), in a periodic cell of 12.94 by 12.94 Å at 118° (1.48 nm²) that is 30 Å high. Those atoms and that height are the full layer's.", "dft": "Plane-wave PAW DFT, with a cutoff of 510 eV (around which the plane waves fade out), a 2×2 mesh of k-points shifted from Γ by 0.5 and 0.5 of a step, Gaussian smearing of 0.2 eV and a dipole correction. Each gas is one molecule in a box, at the same cutoff. Structures were converged on r²SCAN+rVV10's own forces, to 0.05 eV/Å, or at worst 0.1, unless a doubt says otherwise, by our optimiser, in which a learned potential only chooses the next point. Each energy is then a single point with a search for lower electronic states, magnetic ones included. The values in optB88-vdW and rev-vdW-DF2 are such single points on r²SCAN+rVV10's structures, and not those methods' own minima or saddles.", "search": "The structures were proposed by the potential PET-MAD (PET-MAD-S 1.6, learned from r²SCAN without spin), with D3(BJ) added. For binding, the whole precursor was dropped on the layer from up to 28 starts, and the lowest were briefly annealed with the layer. A reaction's own start counts as bound too, unless the potential's way in to it has a hump that would hinder it. A lower start behind such a hump is noted, or listed as a reaction if it binds by over 1.8 eV. Each search's energies count from the lowest, in DFT, of a few forms of the layer alone, among them any lower one that it had itself made. These reactions were searched, unless a note says otherwise: the sort that is fastest on the clean face and up to two others, at the roomiest places that the layer leaves, and the likeliest of a few sorts of attack on the inhibitor. For each, the precursor was lowered into the layer from up to 28 starts, held with its bonds half made, and annealed. The lowest structures were climbed to saddles, or scanned along those bonds. Where the top was low, the precursor was also drawn back out by stages, to look for a higher point on its way in. DFT then converged the best path's top and its products, but didn't follow the path between them. A saddle has a negative curvature in DFT along the reacting bonds, and may have soft unstable motions besides. Where none was reached, the top is a structure that springs held, without the springs' energy, which can lie above or below the true saddle. Where the way in has a top too, the values are for the one whose free energy at 500 K is estimated to be higher, and each rate takes whichever is higher by its own method and temperature. A second learned potential also annealed some of the best structures, and its structure is used where DFT found that clearly lower. A lower pose or path, or another reaction altogether, may exist.", "warnings": "The optimiser's points go through the program's interface for dynamics, which can warn of a trajectory's energy whenever the search jumps to an unrelated structure. A real change of electronic state at a given structure shows against its single point, and is then listed as a doubt.", "states": "All of these are r²SCAN+rVV10's, unless a key names another method. An atom's number is its place in the cell, and a bonded neighbour is any atom within about 1.3 times the sum of the covalent radii, which at a saddle can be a mere contact. Energies count from the surface before the step, with any arriving gas far away. Atoms' moments are Hirshfeld's. The dipole is the whole cell's, and is positive where its positive end is on top. The room above a site is the mean distance to the inhibitors' nearest heavy atom from points 1.5, 3 and 4.5 Å above it, each counted up to 6 Å. Positions are those of the precursor and the atoms that hold it, with the vacuum along +z.", "rates": "Rates are by transition-state theory, from each named method's energies on r²SCAN+rVV10's structures, with a value for each temperature. The spread is the range of the methods' logarithms. rev-vdW-DF2 and optB88-vdW are close kin, so their agreement shows little. Gases are ideal, with their translation, rigid rotation, symmetry number and spin. Vibrations from the clean face are r²SCAN+rVV10's harmonic ones for the same sort of state without the inhibitor, so they leave out any entropy that crowding takes. Estimated vibrations come from a rule of ours, which turns a gas's rigid motions into soft vibrations and is fitted to calculated ones, so their prefactors are only typical ones. On 919 calculated states, most of them outside that fit, it misses the free energy's thermal part by 12% on average (about 13-fold in a rate at 280 °C), and by far more with bulky ligands, so it's shifted to match a like calculated state where there is one. Every site is taken to cover 0.2 nm², to match the calculated one, to ignore its neighbours and to trap each molecule that strikes it while it's empty. Desorption follows from that by detailed balance. “At once” marks a constant over kT/h, about 10¹³ s⁻¹, where this theory fails and no spread is given. A reaction's rate is how fast an unreacted site is converted for good, if that were its only reaction. A product can fall back until its by-product leaves, or until a further step uses it up, which is assumed to take a second. Only the time that a site spends unreacted is counted, so a rate can exceed that step's. The rate includes the wait for a molecule, so it can't exceed the collisions, and methods that all reach that limit may still differ on the barrier. Tunnelling, other conformers and a weakly bound molecule's free gliding are left out, so the spread isn't the whole error. These are single steps on an ideal face, and not rates of growth."}, "known_errors": ["This method's transition states missed our check against measurements: r²SCAN+rVV10 put 18 of 19, mostly of small molecules on silicon and metals, lower against the gas than experiments do, and was off by 0.38 eV on average (76% of their mean size, or 3.7 decades in a rate at 250 °C), and rev-vdW-DF2 by 0.30 eV (59%). A second check judged r²SCAN+rVV10's mean errors by pass marks that we fixed beforehand. Its measurements are mostly of small molecules, and its desorptions mostly of weakly bound ones, near 200 K. The 55 free-energy barriers to desorption from metals were 22% off, mostly too high, which passes, but is no better than guessing one value for all (rev-vdW-DF2 was 30% off, mostly too low, and misses). Without Au and Ag r²SCAN+rVV10's error is 32%, which would miss. The 31 on bare oxides and graphite were 18% off, which passes (rev-vdW-DF2 was 29% off, and misses). The 20 prefactors of desorption were 1.5 decades off, mostly too high, which only just passes, but is no better than guessing one value for all. The 16 free-energy barriers to a first reaction on metals were 26% off, mostly too low, which misses (rev-vdW-DF2 was 26% off, mostly too low, and misses). The 14 free-energy barriers to a layer's decomposition on metals were 51% off, mostly too high, which misses, and is no better than guessing one value for all (rev-vdW-DF2 was 50% off, and misses). The worst was four times too high, in a perfect layer that left its fragments no free site, and 3 more layers gave no value. The 10 chances that a precursor reacts at a collision were 4.2 decades off, too high in 8, which misses, and is no better than guessing one value for all (rev-vdW-DF2 was 4.0 decades off, too high in 8, and misses). About half of those references are our estimates from the dose that saturates a face, whereas the calculation is for its best site. The 12 chances that H₂ or CH₄ reacts at a collision with a metal were 1.6 decades off, too high in 12, which passes (rev-vdW-DF2 was 1.0 decades off, too high in 10, and passes). The 43 full layers' densities were 27% off, which misses. On metals the outcome was right for 42 of 43 molecules that react on heating, and 18 of 27 that leave whole, which misses. Another 5 of its slowest cases hadn't ended. No rate was checked for a precursor of Mo, Ru or Hf, on a native oxide, or for any precursor on a layer.", "The layer is one packing in a small periodic cell, on an ideal slab, and a missing molecule repeats in every cell. A real layer has a range of gaps, and boundaries and dirt, and can spread aside to make room. A co-reactant can also change it, as by hydrolysing a silane's remaining ligands. So these numbers don't say whether a real film grows. No barrier in a layer has been checked against a measurement.", "Forty cases on layers were searched again, from another seed and with twice the effort. In r²SCAN+rVV10, 76 bound states moved by 0.06 eV on average (5% of the binding), and three were lower by 0.2 to 0.9 eV. 126 reactions' tops moved by 0.15 eV (13% of their mean distance from the gas's level): 12 were lower by 0.2 to 1.3 eV, and 14 higher by 0.2 to 1.0. So the fastest rate at 250 °C moved over a hundredfold on 17 of 75 faces. Both searches share their potentials and their rules for sites, and can miss the same path.", "Outside the rates, energies are electronic ones, extrapolated to no smearing, with no zero-point, thermal or entropy terms and no spin–orbit coupling. They hold for this slab and coverage, and the slab's size wasn't varied for this case.", "These are calculated steps on ideal slabs, and no forecast of whether or where a film grows, even where the methods agree. A rule that we built on such steps called 22 of 50 published cases of selective deposition rightly (44%), where always saying “no selectivity” gets 25."], "on_the_full_layer": {"the_layer_alone": {"room_above_the_roomiest_site_Å": 2.0, "work_function_eV": 3.54, "dipole_e_Å": 1.23}, "binding": {"doubts": ["Some of these results are doubtful; see the notes after them."], "value": {"quantity": "adsorption energy of the whole precursor, which is negative where it binds", "eV": {"r²SCAN+rVV10": -1.22, "optB88-vdW": -1.21, "rev-vdW-DF2": -0.95}, "agreement": "The slab's 3 methods with dispersion agree on the sign, and span 0.27 eV, or 22% of r²SCAN+rVV10's value."}, "held_by": "the charge that it has traded with the surface, with no bond or hydrogen bond, going by distances", "shortest_distances_Å": {"its Cl to an inhibitor's H": 2.73}, "height_of_its_Mo_above_the_undisturbed_layer's_highest_heavy_atom_Å": 2.0, "bader_charge_of_the_bound_molecule_e": -0.56, "notes_on_the_results": {"doubts": ["The bound precursor is partly or wholly an ion, with no bond to the face or the layer. Such ions repel, so this binding holds only for about one to a cell, and doesn't show that they would fill the sites. No hybrid checked that transfer of charge, which semilocal functionals tend to overstate."]}}, "reactions": [{"sort": "scission of its Mo–Cl bond", "equation": "MoCl₅ → MoCl₄* + Cl*"}], "not_searched": ["No attack on the inhibitor was searched, since none of the usual sorts suits it and this precursor."], "rates": {"celsius": [250, 400, 550], "gas_pressure_Pa": 10, "log10_collisions_with_a_site_per_second": [4.1, 4.1, 4.0], "the_whole_molecule": {"vibrations": "estimated", "entropy_of_adsorption_J_per_mol_K_at_400_C_and_1_bar": -172, "desorption": {"log10_prefactor_per_second_at_400_C": 16.8, "arrhenius_activation_energy_eV_at_400_C": {"r²SCAN+rVV10": 1.07, "rev-vdW-DF2": 0.81, "optB88-vdW": 1.07}, "log10_rate_constant_per_second": {"r²SCAN+rVV10": [6.5, 8.8, 10.3], "rev-vdW-DF2": [9.1, 10.8, 11.9], "optB88-vdW": [6.5, 8.9, 10.3], "spread": [2.6, 2.0, 1.6]}}, "log10_share_of_sites_taken_if_it_did_not_react": {"r²SCAN+rVV10": [-2.4, -4.7, -6.2], "rev-vdW-DF2": [-4.9, -6.7, -7.9], "optB88-vdW": [-2.4, -4.8, -6.2], "spread": [2.5, 2.0, 1.7]}}, "reactions": [{"equation": "MoCl₅ → MoCl₄* + Cl*"}]}}, "on_the_layer_with_one_molecule_missing": {"the_layer_alone": {"room_above_the_roomiest_site_Å": 2.0, "work_function_eV": 3.64, "dipole_e_Å": 1.15}, "binding": {"doubts": ["Some of these results are doubtful; see the notes after them."], "value": {"quantity": "adsorption energy of the whole precursor, which is negative where it binds", "eV": {"r²SCAN+rVV10": -1.33, "optB88-vdW": -1.31, "rev-vdW-DF2": -1.0}, "agreement": "The slab's 3 methods with dispersion agree on the sign, and span 0.33 eV, or 25% of r²SCAN+rVV10's value."}, "held_by": "the charge that it has traded with the surface, with no bond or hydrogen bond, going by distances", "shortest_distances_Å": {"its Cl to an inhibitor's H": 2.7}, "height_of_its_Mo_above_the_undisturbed_layer's_highest_heavy_atom_Å": 0.9, "bader_charge_of_the_bound_molecule_e": -0.62, "notes_on_the_results": {"doubts": ["The bound precursor is partly or wholly an ion, with no bond to the face or the layer. Such ions repel, so this binding holds only for about one to a cell, and doesn't show that they would fill the sites. No hybrid checked that transfer of charge, which semilocal functionals tend to overstate."]}}, "reactions": [{"sort": "scission of its Mo–Cl bond", "equation": "MoCl₅ → MoCl₄* + Cl*", "outcome": "DFT converged a saddle. The top of the way in is no saddle, but a structure with the whole precursor held where its way in between the inhibitors was hardest in the learned potential.", "doubts": ["Some of these results are doubtful; see the notes after them."], "values": [{"quantity": "energy of the saddle, from the layer and the gas apart", "eV": {"r²SCAN+rVV10": -0.87, "optB88-vdW": -0.69, "rev-vdW-DF2": -0.81}, "agreement": "The slab's 3 methods with dispersion agree on the sign, and span 0.18 eV, or 21% of r²SCAN+rVV10's value."}, {"quantity": "barrier, from the bound precursor to the saddle", "eV": {"r²SCAN+rVV10": 0.46, "optB88-vdW": 0.62, "rev-vdW-DF2": 0.18}, "agreement": "The slab's 3 methods with dispersion span 0.44 eV, or 96% of r²SCAN+rVV10's value."}, {"quantity": "that top less the same reaction's on the clean face, each from its own reactants apart, in its own cell and at its own best site, which needn't be the same one", "eV": {"r²SCAN+rVV10": 5.89, "optB88-vdW": 5.3, "rev-vdW-DF2": 5.32}, "agreement": "The slab's 3 methods with dispersion agree on the sign, and span 0.59 eV, or 10% of r²SCAN+rVV10's value."}, {"quantity": "reaction energy with all the products on the surface, from the layer and the gas apart", "eV": {"r²SCAN+rVV10": -1.02, "optB88-vdW": -0.82, "rev-vdW-DF2": -0.93}, "agreement": "The slab's 3 methods with dispersion agree on the sign, and span 0.20 eV, or 20% of r²SCAN+rVV10's value."}], "states": [{"state": "the top of the way in", "energy_eV": -0.87, "height_of_its_Mo_above_the_undisturbed_layer's_highest_heavy_atom_Å": 0.7}, {"state": "the reaction's top", "energy_eV": -0.87, "lengths_Å": {"Mo190–Cl193": 3.19, "Mo190–W72": 2.96, "Cl193–W71": 2.44}, "height_of_its_Mo_above_the_undisturbed_layer's_highest_heavy_atom_Å": -4.4, "bonded_neighbours_Å": {"W71": "C175 2.21, C176 2.50, Cl193 2.44, 10 W at 2.75 to 3.22, Mo190 3.00", "W72": "C85 2.30, Cl194 2.47, 10 W at 2.72 to 3.32, Mo190 2.96", "Mo190": "C175 2.03, Cl191 2.38, Cl194 2.38, Cl192 2.42, W75 2.66, W72 2.96, W71 3.00, W76 3.15", "Cl193": "W71 2.44, W66 2.56"}, "bader_charges_e": {"W71": 0.5, "W72": 0.46, "Mo190": 1.31, "Cl193": -0.57}, "work_function_eV": 4.13, "dipole_e_Å": 0.75}, {"state": "the products on the surface", "energy_eV": -1.02, "lengths_Å": {"Mo190–Cl193": 3.5, "Mo190–W72": 3.04, "Cl193–W71": 2.41}, "height_of_its_Mo_above_the_undisturbed_layer's_highest_heavy_atom_Å": -4.4, "bonded_neighbours_Å": {"W71": "C175 2.22, C176 2.48, Cl193 2.41, 10 W at 2.76 to 3.23, Mo190 3.12", "W72": "C85 2.30, Cl194 2.47, 10 W at 2.74 to 3.28, Mo190 3.04", "Mo190": "C175 2.04, Cl194 2.41, Cl191 2.41, Cl192 2.49, Cl195 2.65, W75 2.56, W76 3.03, W72 3.04, W71 3.12", "Cl193": "W71 2.41, W66 2.49"}, "bader_charges_e": {"W71": 0.54, "W72": 0.47, "Mo190": 1.3, "Cl193": -0.55}, "moments_muB": {"cell": 0.82, "W71": 0.01, "W72": -0.02, "Mo190": 0.69, "Cl193": 0.01}, "work_function_eV": 4.27, "dipole_e_Å": 0.63}], "positions_Å": {"the reaction's top": "W66 -0.68 8.29 12.97; W71 1.92 9.35 12.80; W72 1.77 12.13 12.79; W75 4.52 10.27 12.59; W76 4.47 12.88 12.76; W79 7.13 8.74 12.69; W80 7.01 11.45 12.72; Mo190 3.38 10.87 14.92; Cl191 3.60 10.67 17.29; Cl192 4.86 12.76 15.24; Cl193 0.80 9.01 14.93; Cl194 1.33 12.05 15.22; Cl195 6.29 10.13 14.72"}, "notes_on_the_results": {"doubts": ["Its saddle wasn't followed down to the reactants and the products.", "Its other top is the higher in free energy by rev-vdW-DF2, whose rate counts from that one.", "The search moved inhibitors by up to 3.0 Å across the face, and the energies include that. No barrier to those moves was calculated, so the layer may block more than this shows.", "Bonds that the equation doesn't show have changed in the reaction's top (Mo190–Cl195 parted), and its energy includes that."]}}], "not_searched": ["No attack on the inhibitor was searched, since none of the usual sorts suits it and this precursor."], "rates": {"celsius": [250, 400, 550], "gas_pressure_Pa": 10, "log10_collisions_with_a_site_per_second": [4.1, 4.1, 4.0], "the_whole_molecule": {"vibrations": "estimated", "entropy_of_adsorption_J_per_mol_K_at_400_C_and_1_bar": -172, "desorption": {"log10_prefactor_per_second_at_400_C": 16.8, "arrhenius_activation_energy_eV_at_400_C": {"r²SCAN+rVV10": 1.19, "rev-vdW-DF2": 0.85, "optB88-vdW": 1.16}, "log10_rate_constant_per_second": {"r²SCAN+rVV10": [5.4, 8.0, 9.6], "rev-vdW-DF2": [8.6, 10.5, 11.6], "optB88-vdW": [5.6, 8.2, 9.7], "spread": [3.2, 2.5, 2.0]}}, "log10_share_of_sites_taken_if_it_did_not_react": {"r²SCAN+rVV10": [-1.3, -3.9, -5.5], "rev-vdW-DF2": [-4.5, -6.4, -7.6], "optB88-vdW": [-1.5, -4.1, -5.7], "spread": [3.2, 2.5, 2.1]}}, "reactions": [{"equation": "MoCl₅ → MoCl₄* + Cl*", "note": "By r²SCAN+rVV10 at 250 °C its product mostly falls back, so its rate rests on the assumed further step, and would be higher if that is quicker, as when its parts move apart on the metal or one of them desorbs.", "vibrations": "from the clean face and estimated", "over_its_transition_state_from_the_bound_molecule": {"log10_prefactor_per_second_at_400_C": 11.4, "arrhenius_activation_energy_eV_at_400_C": {"r²SCAN+rVV10": 0.45, "optB88-vdW": 0.61}, "log10_rate_constant_per_second": {"r²SCAN+rVV10": [7.0, 8.0, 8.6], "rev-vdW-DF2": [6.8, 8.0, 8.7], "optB88-vdW": [5.5, 6.8, 7.6], "spread": [1.5, 1.2, 1.1]}}, "log10_reverse_rate_constant_per_second": {"r²SCAN+rVV10": [10.8, 11.2, 11.4], "rev-vdW-DF2": [8.2, 9.3, 10.0], "optB88-vdW": [11.0, 11.3, 11.4], "spread": [2.8, 2.0, 1.4]}, "log10_rate_of_first_reaching_its_product_per_site_per_second": {"r²SCAN+rVV10": [4.1, 3.8, 3.0], "rev-vdW-DF2": [2.3, 1.6, 1.2], "optB88-vdW": [3.8, 2.7, 2.0], "spread": [1.8, 2.2, 1.8]}, "log10_rate_per_site_per_second": {"r²SCAN+rVV10": [-5.1, -7.1, -8.3], "rev-vdW-DF2": [-5.9, -7.7, -8.8], "optB88-vdW": [-7.0, -8.5, -9.5], "spread": [1.9, 1.4, 1.2]}}]}}, "run_times": ["annealing of the layer with the learned potential PET-MAD and D3(BJ), 2 runs (189 to 204 atoms): 405 to 495 s each on 16 vCPUs (Intel Xeon).", "search for the precursor's poses on the layer with the learned potential PET-MAD and D3(BJ), 2 runs (195 to 210 atoms): 591 to 762 s each on 16 vCPUs (AMD EPYC, Intel Xeon).", "search for the precursor's reaction in the layer with the learned potential PET-MAD and D3(BJ), 2 runs (195 to 210 atoms): 3,640 to 4,284 s each on 16 vCPUs (AMD EPYC, Intel Xeon).", "r²SCAN+rVV10 relaxation of a molecule in the DFT code, with the learned potential PET-MAD choosing the steps (6 atoms): 102 s on 8 vCPUs (AMD EPYC).", "r²SCAN+rVV10 single point of a molecule in the DFT code, with a search for lower electronic states (6 atoms): 49 s on 8 vCPUs (AMD EPYC).", "r²SCAN+rVV10 relaxation, with the learned potential PET-MAD choosing the steps, 7 runs (195 to 210 atoms): 457 to 1,331 s each on 32 vCPUs (AMD EPYC, Intel Xeon).", "anneals by molecular dynamics, and relaxations with a learned potential, and not DFT, 5 runs (195 to 210 atoms): 139 to 296 s each on one shared H100.", "r²SCAN+rVV10 relaxation, with the learned potential PET-MAD choosing the steps, 4 runs (189 to 204 atoms): 91 to 1,180 s each on 16 vCPUs (Intel Xeon).", "r²SCAN+rVV10 single point, with a search for lower electronic states, 2 runs (189 to 204 atoms): 941 to 1,043 s each on 16 vCPUs (AMD EPYC).", "r²SCAN+rVV10 single point, with a search for lower electronic states, 8 runs (195 to 210 atoms): 321 to 722 s each on 32 vCPUs (AMD EPYC, Intel Xeon).", "r²SCAN+rVV10 search for a saddle in the DFT code, with the learned potential PET-MAD choosing the steps, 2 runs (195 to 210 atoms): 2,217 to 4,073 s each on 32 vCPUs (AMD EPYC, Intel Xeon).", "r²SCAN+rVV10 held relaxation, with the learned potential PET-MAD choosing the steps, 2 runs (195 to 210 atoms): 384 to 1,450 s each on 32 vCPUs (AMD EPYC, Intel Xeon).", "rev-vdW-DF2 single point, with a search for lower electronic states, 3 runs (189 to 204 atoms): 542 to 1,161 s each on 16 vCPUs (AMD EPYC, Intel Xeon).", "optB88-vdW single point, with a search for lower electronic states, 3 runs (189 to 204 atoms): 614 to 1,110 s each on 16 vCPUs (AMD EPYC, Intel Xeon).", "rev-vdW-DF2 single point of a molecule in the DFT code, with a search for lower electronic states (6 atoms): 35 s on 8 vCPUs (AMD EPYC).", "optB88-vdW single point of a molecule in the DFT code, with a search for lower electronic states (6 atoms): 52 s on 8 vCPUs (AMD EPYC).", "rev-vdW-DF2 single point, with a search for lower electronic states, 7 runs (195 to 210 atoms): 208 to 1,049 s each on 32 vCPUs (AMD EPYC, Intel Xeon).", "optB88-vdW single point, with a search for lower electronic states, 7 runs (195 to 210 atoms): 197 to 1,045 s each on 32 vCPUs (AMD EPYC, Intel Xeon)."]}